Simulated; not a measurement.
{"material": "HfMo₂ on CdZnTe₂(001)", "family": "metallic compounds on III–V and II–VI semiconductors", "design": {"semiconductor": "CdZnTe2", "face": "(001)", "contact": "HfMo2"}, "name": "HfMo₂ on CdZnTe₂(001)", "semiconductor": "CdZnTe2", "semiconductor_face": "(001)", "contact": "HfMo2", "contact_structure": "relaxed from COD 1522747", "contact_space_group": "Fd-3m", "spin": "none, so any magnetic order is left out", "terminating_element": null, "segregated_element": null, "method": "Periodic cells of alternating semiconductor and contact, each with two interfaces and its own orientation of the contact, which takes the strain. The learned potential PET-MAD chose each cell's endings and arrangement. Our DFT code then relaxed all but the semiconductor's middle in r²SCAN (PAW, 480 eV). A barrier joins r²SCAN's Fermi level to the bulk's HSE06 band edges through the electrostatic potential in that middle, with spin–orbit coupling in the valence edge. It and the interface energy are means of the cell's two interfaces. The interface energy is against the bulk semiconductor and the strained contact, whose strain energy is the learned potential's, at the chemical potentials given, which are in the middle of any range that is left free, and against the pure element for any added atoms. That with no reservoir has each cell at the potentials that favour it least, of those that the two crystals allow with the difference between the two mixed elements held as given. A relaxation has settled once its forces are under 0.12 eV/Å and the next step promises under 0.03 eV, or once they are under 0.35 eV/Å and two steps have gained under 0.03 eV.", "check_against_measurements": {"summary": "This method failed its comparison with measurements on such contacts. Against 47 published barriers of cleanly laid contacts on III–V crystals, nearly all pure metals and two on an antimony-covered face, it was 0.30 eV off (root mean square), and 0.19 eV too low on average. The difference between two contacts on one crystal was 0.22 eV off, which is worse than the 0.17 eV of predicting none, though the difference between two semiconductors under one metal did beat that. These compounds, the ordered alloys and interface energies are unchecked. So these values are this method's, and aren't known to be a real contact's.", "properties": {}}, "notes": ["every interface is clean and at 0 K; the search lets the outer 3 to 4 Å of each crystal mix, which for a reactive metal can take up most or all of the contact, as that may be only 11 Å thick", "the search is short and can miss the lowest arrangement, and the barriers have no image lowering or band bending", "the k-mesh is shifted to leave out the zone's centre, so states at a band's very edge aren't sampled; a negative barrier means that the Fermi level lies in the band, and its size is rough", "VASP supplied the band edges' small steps from the k-mesh to the true extrema, and the spin–orbit shift", "the two mixed elements' chemical potentials differ as the energies of formation of CdTe and ZnTe do, or as nearly as the contact allows", "CdZnTe₂ is an ordered crystal, which stands for the alloy with equal parts", "a parent compound's calculated gap is 0.2 to 0.4 eV too narrow, so this crystal's is probably narrower than the real alloy's", "the comparison with measurements above has no II–VI crystal; in a separate one, electron barriers on ZnS, ZnTe and CdTe were nearly 0.4 eV too low"], "caution": "Some of these results are doubtful; see the notes after them.", "electron_barrier_eV": 0.74, "hole_barrier_eV": 0.74, "hse06_band_gap_eV": 1.48, "interface_energy_J_per_m2": 0.73, "interface_energy_with_no_reservoir_J_per_m2": 1.11, "values_are": "means over the cells", "cells_without_a_result": 0, "barrier_standard_error_eV": 0.14, "barrier_standard_error_is": "from the difference between a cell's two interfaces", "chemical_potentials_against_the_elements_eV": {"Cd": -0.56, "Zn": -0.56, "Te": -0.56, "Hf": -0.25, "Mo": -0.13}, "cells": [{"contact_face": "(111)", "contact_strains_percent": [0.4, -3.3], "area_angstrom2": 119.8, "formula": "Cd24Hf40Mo63Te56Zn24", "electron_barrier_eV": 0.77, "hole_barrier_eV": 0.71, "interface_energy_J_per_m2": 0.67, "rough_electron_barriers_at_the_semiconductors_upper_and_lower_faces_from_the_field_in_its_middle_eV": [0.84, 0.69], "depth_of_the_deepest_atom_whose_bonding_differs_from_the_bulks_angstrom": 3.4, "k_mesh": [4, 2, 1], "largest_force_eV_per_angstrom": 0.1, "relaxation_settled": true, "thickest_mixed_layer_angstrom": 0.3, "contact_atoms": 103, "contact_atoms_over_3.6_angstrom_from_the_semiconductors": 69, "structure_from_the_learned_potential": {"lattice_angstrom": [[-8.936, 0.0, 0.0], [-4.468, -13.403, 0.0], [-3.709, 1.322, 42.883]], "species": ["Mo", "Mo", "Mo", "Mo", "Mo", "Mo", "Mo", "Mo", "Mo", "Mo", "Mo", "Mo", "Mo", "Mo", "Mo", "Hf", "Hf", "Hf", "Hf", "Hf", "Mo", "Mo", "Mo", "Mo", "Te", "Hf", "Hf", "Hf", "Hf", "Hf", "Te", "Te", "Te", "Te", "Te", "Te", "Cd", "Cd", "Cd", "Cd", "Cd", "Cd", "Te", "Te", "Te", "Te", "Te", "Te", "Zn", "Zn", "Zn", "Zn", "Zn", "Zn", "Te", "Te", "Te", "Te", "Te", "Te", "Cd", "Cd", "Cd", "Cd", "Cd", "Cd", "Te", "Te", "Te", "Te", "Te", "Te", "Zn", "Zn", "Zn", "Zn", "Zn", "Zn", "Te", "Te", "Te", "Te", "Te", "Te", "Cd", "Cd", "Cd", "Cd", "Cd", "Cd", "Te", "Te", "Te", "Te", "Te", "Te", "Zn", "Zn", "Zn", "Zn", "Zn", "Zn", "Te", "Te", "Te", "Te", "Te", "Te", "Cd", "Cd", "Cd", "Cd", "Cd", "Cd", "Te", "Te", "Te", "Te", "Te", "Te", "Zn", "Zn", "Zn", "Te", "Te", "Zn", "Zn", "Te", "Te", "Te", "Te", "Zn", "Hf", "Hf", "Hf", "Hf", "Hf", "Te", "Mo", "Mo", "Mo", "Mo", "Hf", "Hf", "Hf", "Hf", "Hf", "Mo", "Mo", "Mo", "Mo", "Mo", "Mo", "Mo", "Mo", "Mo", "Mo", "Mo", "Mo", "Mo", "Mo", "Mo", "Hf", "Hf", "Hf", "Hf", "Hf", "Mo", "Mo", "Mo", "Mo", "Mo", "Hf", "Hf", "Hf", "Hf", "Hf", "Mo", "Mo", "Mo", "Mo", "Mo", "Mo", "Mo", "Mo", "Mo", "Mo", "Mo", "Mo", "Mo", "Mo", "Mo", "Hf", "Hf", "Hf", "Hf", "Hf", "Mo", "Mo", "Mo", "Mo", "Mo", "Hf", "Hf", "Hf", "Hf", "Hf"], "cartesian_positions_angstrom": [[-7.297, -1.358, -17.066], [-2.866, -6.672, -17.054], [-5.086, -5.335, -17.063], [-2.84, -3.979, -17.055], [-11.767, -12.03, -16.995], [-9.523, -2.694, -17.046], [-7.296, -4.04, -17.044], [-7.32, -6.716, -17.022], [-2.824, -1.324, -17.004], [-9.539, -13.385, -16.978], [-9.571, -8.046, -16.986], [-5.094, -10.698, -16.951], [-11.796, -9.35, -16.939], [-7.302, -12.052, -16.923], [-7.324, -9.395, -16.911], [-5.019, -13.409, -15.568], [-9.562, -5.399, -15.574], [-5.094, -2.632, -15.527], [-5.112, -7.981, -15.407], [-9.538, -10.715, -15.308], [-11.07, -13.409, -14.818], [-6.581, -5.354, -14.783], [-11.231, -7.834, -14.74], [-6.674, -10.829, -14.572], [-2.066, -2.667, -14.576], [-3.654, -5.342, -14.488], [-7.921, -2.732, -14.428], [-3.67, -10.693, -14.33], [-8.146, -7.994, -14.348], [-8.09, -13.396, -14.252], [-5.264, -12.774, -12.846], [-8.647, -5.354, -12.837], [-5.421, -3.741, -12.813], [-5.821, -8.924, -12.684], [-10.382, -9.382, -12.66], [-10.376, -13.317, -12.25], [-7.907, -11.22, -11.969], [-3.027, -6.825, -11.936], [-2.866, -1.448, -11.502], [-6.694, -2.1, -10.545], [-6.915, -6.979, -10.596], [-11.217, -11.293, -10.343], [-9.195, -2.222, -9.468], [-4.422, -6.73, -9.398], [-9.307, -6.721, -9.329], [-4.76, -11.166, -9.32], [-8.678, -11.118, -9.244], [-4.309, -2.254, -9.153], [-8.926, -8.825, -7.802], [-8.956, -4.454, -7.916], [-4.454, -9.008, -7.845], [-4.45, -4.549, -7.795], [-4.446, 0.008, -7.778], [-0.019, -0.014, -7.894], [-11.169, -8.936, -6.376], [-2.234, -4.468, -6.376], [-6.702, -8.936, -6.376], [-6.702, -4.468, -6.376], [-6.702, 0.0, -6.376], [-2.234, 0.0, -6.376], [-11.169, -11.169, -4.653], [-2.234, -6.702, -4.653], [-6.702, -11.169, -4.653], [-6.702, -6.702, -4.653], [-6.702, -2.234, -4.653], [-2.234, -2.234, -4.653], [-8.936, -11.169, -2.929], [-8.936, -6.702, -2.929], [-4.468, -11.169, -2.929], [-4.468, -6.702, -2.929], [-4.468, -2.234, -2.929], [-8.936, -2.234, -2.929], [-8.936, -8.936, -1.464], [-8.936, -4.468, -1.464], [-4.468, -8.936, -1.464], [-4.468, -4.468, -1.464], [-4.468, 0.0, -1.464], [0.0, 0.0, -1.464], [-11.169, -8.936, 0.0], [-2.234, -4.468, 0.0], [-6.702, -8.936, 0.0], [-6.702, -4.468, 0.0], [-6.702, 0.0, 0.0], [-2.234, 0.0, 0.0], [-11.169, -11.169, 1.724], [-2.234, -6.702, 1.724], [-6.702, -11.169, 1.724], [-6.702, -6.702, 1.724], [-6.702, -2.234, 1.724], [-2.234, -2.234, 1.724], [-8.936, -11.169, 3.447], [-8.936, -6.702, 3.447], [-4.468, -11.169, 3.447], [-4.468, -6.702, 3.447], [-4.468, -2.234, 3.447], [-8.936, -2.234, 3.447], [-8.936, -8.936, 4.912], [-8.936, -4.468, 4.912], [-4.468, -8.936, 4.912], [-4.468, -4.468, 4.912], [-4.468, 0.0, 4.912], [0.0, 0.0, 4.912], [-11.169, -8.936, 6.376], [-2.234, -4.468, 6.376], [-6.702, -8.936, 6.376], [-6.702, -4.468, 6.376], [-6.702, 0.0, 6.376], [-2.234, 0.0, 6.376], [-11.255, -11.166, 8.129], [-2.048, -6.721, 8.079], [-6.911, -11.174, 8.083], [-6.661, -6.726, 8.054], [-6.61, -2.232, 8.118], [-2.247, -2.251, 8.13], [-4.646, -10.846, 9.672], [-8.796, -6.431, 9.8], [-4.427, -2.021, 9.918], [-4.371, -6.86, 9.794], [-9.058, -11.264, 9.933], [-8.866, -2.239, 10.041], [-8.859, -8.836, 10.571], [-4.432, -4.441, 10.62], [-4.802, -13.159, 10.661], [-2.156, -5.096, 12.412], [-7.008, -13.234, 12.52], [-4.271, -7.136, 12.502], [-8.705, -3.371, 12.574], [-6.423, -4.892, 12.608], [-10.805, -8.572, 12.676], [-6.751, -8.816, 12.817], [-12.42, -12.123, 12.983], [-2.255, -2.399, 12.976], [-8.694, -6.764, 14.312], [-4.207, -4.098, 14.392], [-4.234, -9.481, 14.43], [-8.845, -1.18, 14.464], [-8.766, -11.988, 14.529], [-5.751, -1.392, 14.57], [-5.799, -6.763, 14.638], [-5.811, -12.054, 14.76], [-10.167, -3.959, 14.775], [-10.119, -9.512, 15.053], [-2.815, -6.732, 15.303], [-7.324, -4.028, 15.357], [-2.788, -1.297, 15.488], [-7.263, -9.439, 15.578], [-11.703, -12.012, 15.715], [-5.027, -5.383, 16.956], [-5.022, -8.037, 17.002], [-7.239, -6.694, 16.966], [-5.035, -2.718, 17.002], [-9.497, -5.36, 16.963], [-7.263, -1.348, 17.04], [-5.02, -0.062, 17.07], [-2.788, -4.033, 17.009], [-7.23, -12.091, 17.092], [-9.497, -2.654, 17.038], [-0.559, 0.019, 17.081], [-9.477, -8.033, 17.044], [-5.023, -10.72, 17.107], [-11.722, -9.378, 17.108], [-9.453, -10.778, 17.208], [-2.804, -1.357, 18.724], [-11.719, -12.076, 18.808], [-7.249, -9.369, 18.768], [-2.795, -6.701, 18.673], [-7.258, -4.032, 18.666], [-8.758, -6.697, 19.201], [-4.279, -4.055, 19.226], [-8.765, -1.364, 19.274], [-8.742, -12.068, 19.303], [-4.275, -9.374, 19.284], [-10.245, -4.04, 19.792], [-5.777, -1.368, 19.798], [-5.774, -12.064, 19.863], [-10.243, -9.365, 19.869], [-5.777, -6.705, 19.792], [-8.019, -5.388, 21.416], [-3.551, -2.699, 21.437], [-8.01, -0.012, 21.474], [-8.015, -10.711, 21.506], [-3.549, -8.041, 21.479], [-10.249, -6.712, 21.452], [-5.781, -4.042, 21.421], [-1.312, -1.351, 21.452], [-10.252, -12.068, 21.498], [-5.778, -9.376, 21.485], [-8.014, -8.044, 21.476], [-3.549, -5.382, 21.436], [-8.009, -2.705, 21.436], [-3.554, -0.007, 21.456], [-12.482, -10.718, 21.507], [-10.255, -4.038, 23.067], [-5.782, -1.35, 23.095], [-5.785, -12.056, 23.109], [-10.257, -9.374, 23.15], [-5.79, -6.717, 23.1], [-7.276, -9.389, 23.71], [-2.818, -6.715, 23.678], [-7.287, -4.049, 23.62], [-2.796, -1.353, 23.628], [-11.76, -12.045, 23.694], [-8.784, -6.714, 24.207], [-4.312, -4.034, 24.156], [-8.756, -1.339, 24.17], [-8.778, -12.073, 24.194], [-4.302, -9.379, 24.258]]}, "structure_relaxed_in_r2scan": {"lattice_angstrom": [[-8.936, 0.0, 0.0], [-4.468, -13.403, 0.0], [-3.675, 1.312, 42.938]], "species": ["Mo", "Mo", "Mo", "Mo", "Mo", "Mo", "Mo", "Mo", "Mo", "Mo", "Mo", "Mo", "Mo", "Mo", "Mo", "Hf", "Hf", "Hf", "Hf", "Hf", "Mo", "Mo", "Mo", "Mo", "Te", "Hf", "Hf", "Hf", "Hf", "Hf", "Te", "Te", "Te", "Te", "Te", "Te", "Cd", "Cd", "Cd", "Cd", "Cd", "Cd", "Te", "Te", "Te", "Te", "Te", "Te", "Zn", "Zn", "Zn", "Zn", "Zn", "Zn", "Te", "Te", "Te", "Te", "Te", "Te", "Cd", "Cd", "Cd", "Cd", "Cd", "Cd", "Te", "Te", "Te", "Te", "Te", "Te", "Zn", "Zn", "Zn", "Zn", "Zn", "Zn", "Te", "Te", "Te", "Te", "Te", "Te", "Cd", "Cd", "Cd", "Cd", "Cd", "Cd", "Te", "Te", "Te", "Te", "Te", "Te", "Zn", "Zn", "Zn", "Zn", "Zn", "Zn", "Te", "Te", "Te", "Te", "Te", "Te", "Cd", "Cd", "Cd", "Cd", "Cd", "Cd", "Te", "Te", "Te", "Te", "Te", "Te", "Zn", "Zn", "Zn", "Te", "Te", "Zn", "Zn", "Te", "Te", "Te", "Te", "Zn", "Hf", "Hf", "Hf", "Hf", "Hf", "Te", "Mo", "Mo", "Mo", "Mo", "Hf", "Hf", "Hf", "Hf", "Hf", "Mo", "Mo", "Mo", "Mo", "Mo", "Mo", "Mo", "Mo", "Mo", "Mo", "Mo", "Mo", "Mo", "Mo", "Mo", "Hf", "Hf", "Hf", "Hf", "Hf", "Mo", "Mo", "Mo", "Mo", "Mo", "Hf", "Hf", "Hf", "Hf", "Hf", "Mo", "Mo", "Mo", "Mo", "Mo", "Mo", "Mo", "Mo", "Mo", "Mo", "Mo", "Mo", "Mo", "Mo", "Mo", "Hf", "Hf", "Hf", "Hf", "Hf", "Mo", "Mo", "Mo", "Mo", "Mo", "Hf", "Hf", "Hf", "Hf", "Hf"], "cartesian_positions_angstrom": [[-7.337, -1.321, -17.062], [-2.874, -6.69, -17.062], [-5.113, -5.333, -17.064], [-2.875, -4.001, -17.089], [-11.796, -12.012, -17.007], [-9.578, -2.689, -17.089], [-7.344, -4.038, -17.057], [-7.344, -6.702, -17.045], [-2.885, -1.322, -17.043], [-9.588, -13.367, -16.963], [-9.593, -8.042, -17.008], [-5.115, -10.681, -17.0], [-11.812, -9.335, -16.99], [-7.337, -12.017, -16.965], [-7.343, -9.364, -16.96], [-5.088, -13.382, -15.627], [-9.58, -5.409, -15.59], [-5.147, -2.641, -15.552], [-5.111, -7.974, -15.437], [-9.558, -10.681, -15.35], [-11.152, -13.38, -14.774], [-6.578, -5.466, -14.766], [-11.203, -7.765, -14.69], [-6.654, -10.831, -14.621], [-2.106, -2.619, -14.555], [-3.67, -5.326, -14.515], [-8.006, -2.761, -14.485], [-3.658, -10.621, -14.399], [-8.101, -8.044, -14.379], [-8.109, -13.38, -14.261], [-4.961, -12.813, -12.918], [-8.687, -5.433, -12.89], [-5.503, -3.731, -12.864], [-5.814, -8.916, -12.708], [-10.395, -9.428, -12.689], [-10.312, -13.333, -12.207], [-7.873, -11.266, -12.033], [-3.068, -6.81, -11.97], [-2.883, -1.34, -11.545], [-6.692, -2.145, -10.538], [-6.911, -7.031, -10.605], [-11.168, -11.265, -10.313], [-9.201, -2.23, -9.468], [-4.412, -6.747, -9.401], [-9.308, -6.722, -9.337], [-4.745, -11.183, -9.338], [-8.627, -11.106, -9.236], [-4.284, -2.268, -9.17], [-8.928, -8.816, -7.8], [-8.948, -4.455, -7.921], [-4.459, -9.036, -7.846], [-4.454, -4.555, -7.797], [-4.45, -0.0, -7.789], [-0.014, -0.022, -7.901], [-11.169, -8.936, -6.376], [-2.234, -4.468, -6.376], [-6.702, -8.936, -6.376], [-6.702, -4.468, -6.376], [-6.702, 0.0, -6.376], [-2.234, 0.0, -6.376], [-11.169, -11.169, -4.653], [-2.234, -6.702, -4.653], [-6.702, -11.169, -4.653], [-6.702, -6.702, -4.653], [-6.702, -2.234, -4.653], [-2.234, -2.234, -4.653], [-8.936, -11.169, -2.929], [-8.936, -6.702, -2.929], [-4.468, -11.169, -2.929], [-4.468, -6.702, -2.929], [-4.468, -2.234, -2.929], [-8.936, -2.234, -2.929], [-8.936, -8.936, -1.464], [-8.936, -4.468, -1.464], [-4.468, -8.936, -1.464], [-4.468, -4.468, -1.464], [-4.468, 0.0, -1.464], [0.0, 0.0, -1.464], [-11.169, -8.936, 0.0], [-2.234, -4.468, 0.0], [-6.702, -8.936, 0.0], [-6.702, -4.468, 0.0], [-6.702, 0.0, 0.0], [-2.234, 0.0, 0.0], [-11.169, -11.169, 1.724], [-2.234, -6.702, 1.724], [-6.702, -11.169, 1.724], [-6.702, -6.702, 1.724], [-6.702, -2.234, 1.724], [-2.234, -2.234, 1.724], [-8.936, -11.169, 3.447], [-8.936, -6.702, 3.447], [-4.468, -11.169, 3.447], [-4.468, -6.702, 3.447], [-4.468, -2.234, 3.447], [-8.936, -2.234, 3.447], [-8.936, -8.936, 4.912], [-8.936, -4.468, 4.912], [-4.468, -8.936, 4.912], [-4.468, -4.468, 4.912], [-4.468, 0.0, 4.912], [0.0, 0.0, 4.912], [-11.169, -8.936, 6.376], [-2.234, -4.468, 6.376], [-6.702, -8.936, 6.376], [-6.702, -4.468, 6.376], [-6.702, 0.0, 6.376], [-2.234, 0.0, 6.376], [-11.284, -11.173, 8.112], [-2.105, -6.713, 8.093], [-6.903, -11.175, 8.072], [-6.653, -6.724, 8.054], [-6.633, -2.237, 8.121], [-2.277, -2.25, 8.144], [-4.652, -10.846, 9.676], [-8.81, -6.463, 9.773], [-4.462, -1.995, 9.897], [-4.403, -6.789, 9.816], [-9.07, -11.328, 9.876], [-8.873, -2.243, 10.034], [-8.972, -8.884, 10.403], [-4.445, -4.377, 10.737], [-4.79, -13.17, 10.67], [-2.154, -5.103, 12.416], [-7.047, -13.252, 12.542], [-4.228, -7.122, 12.557], [-8.639, -3.32, 12.604], [-6.453, -4.935, 12.633], [-10.878, -8.652, 12.549], [-6.737, -8.936, 12.847], [-12.436, -12.141, 12.998], [-2.192, -2.367, 13.005], [-8.661, -6.771, 14.341], [-4.199, -4.121, 14.382], [-4.224, -9.423, 14.457], [-8.81, -1.162, 14.527], [-8.745, -11.96, 14.532], [-5.746, -1.485, 14.536], [-5.79, -6.811, 14.664], [-5.832, -11.944, 14.733], [-10.152, -3.96, 14.771], [-10.085, -9.49, 14.925], [-2.79, -6.714, 15.382], [-7.303, -4.052, 15.38], [-2.808, -1.261, 15.483], [-7.24, -9.43, 15.607], [-11.701, -11.972, 15.695], [-5.021, -5.384, 16.975], [-5.001, -8.035, 17.042], [-7.231, -6.706, 17.0], [-5.04, -2.71, 17.029], [-9.488, -5.354, 16.995], [-7.272, -1.323, 17.068], [-5.036, -0.028, 17.064], [-2.775, -4.018, 17.006], [-7.234, -12.067, 17.082], [-9.502, -2.654, 17.042], [-0.561, 0.043, 17.091], [-9.459, -8.018, 17.077], [-5.01, -10.713, 17.126], [-11.696, -9.352, 17.1], [-9.467, -10.73, 17.183], [-2.81, -1.349, 18.698], [-11.72, -12.055, 18.796], [-7.244, -9.375, 18.759], [-2.779, -6.69, 18.668], [-7.259, -4.029, 18.654], [-8.747, -6.685, 19.258], [-4.289, -4.033, 19.241], [-8.769, -1.358, 19.296], [-8.749, -12.068, 19.318], [-4.273, -9.373, 19.326], [-10.257, -4.027, 19.78], [-5.793, -1.359, 19.808], [-5.781, -12.07, 19.849], [-10.245, -9.36, 19.864], [-5.772, -6.698, 19.791], [-8.014, -5.37, 21.449], [-3.547, -2.693, 21.454], [-8.021, 0.005, 21.5], [-8.015, -10.717, 21.513], [-3.545, -8.037, 21.494], [-10.244, -6.698, 21.478], [-5.782, -4.032, 21.439], [-1.318, -1.345, 21.478], [-10.254, -12.061, 21.519], [-5.785, -9.377, 21.504], [-8.012, -8.03, 21.49], [-3.545, -5.368, 21.46], [-8.019, -2.69, 21.461], [-3.559, -0.004, 21.479], [-12.482, -10.716, 21.525], [-10.252, -4.024, 23.125], [-5.79, -1.348, 23.128], [-5.778, -12.053, 23.168], [-10.249, -9.368, 23.184], [-5.778, -6.714, 23.137], [-7.267, -9.385, 23.702], [-2.812, -6.706, 23.677], [-7.283, -4.034, 23.64], [-2.808, -1.346, 23.65], [-11.757, -12.044, 23.73], [-8.779, -6.709, 24.255], [-4.31, -4.04, 24.198], [-8.777, -1.328, 24.24], [-8.774, -12.063, 24.231], [-4.299, -9.374, 24.305]]}}, {"contact_face": "(110)", "contact_strains_percent": [2.5, -3.3], "area_angstrom2": 119.8, "formula": "Cd24Hf37Mo66Te54Zn23", "electron_barrier_eV": 0.71, "hole_barrier_eV": 0.77, "interface_energy_J_per_m2": 0.78, "rough_electron_barriers_at_the_semiconductors_upper_and_lower_faces_from_the_field_in_its_middle_eV": [0.99, 0.44], "k_mesh": [4, 2, 1], "largest_force_eV_per_angstrom": 0.109, "relaxation_settled": true, "thickest_mixed_layer_angstrom": 1.2, "contact_atoms": 103, "contact_atoms_over_3.6_angstrom_from_the_semiconductors": 66, "structure_from_the_learned_potential": {"lattice_angstrom": [[8.936, 0.0, 0.0], [0.0, 13.403, 0.0], [-2.642, -5.309, 41.83]], "species": ["Hf", "Hf", "Mo", "Mo", "Mo", "Mo", "Mo", "Mo", "Hf", "Hf", "Hf", "Hf", "Mo", "Mo", "Mo", "Mo", "Mo", "Mo", "Hf", "Hf", "Hf", "Hf", "Hf", "Hf", "Mo", "Mo", "Mo", "Mo", "Mo", "Mo", "Te", "Te", "Te", "Te", "Te", "Te", "Cd", "Cd", "Cd", "Cd", "Cd", "Cd", "Te", "Te", "Te", "Te", "Te", "Te", "Zn", "Zn", "Zn", "Zn", "Zn", "Zn", "Te", "Te", "Te", "Te", "Te", "Te", "Cd", "Cd", "Cd", "Cd", "Cd", "Cd", "Te", "Te", "Te", "Te", "Te", "Te", "Zn", "Zn", "Zn", "Zn", "Zn", "Zn", "Te", "Te", "Te", "Te", "Te", "Te", "Cd", "Cd", "Cd", "Cd", "Cd", "Cd", "Te", "Te", "Te", "Te", "Te", "Te", "Zn", "Zn", "Zn", "Zn", "Zn", "Zn", "Te", "Te", "Te", "Te", "Te", "Te", "Cd", "Cd", "Cd", "Cd", "Cd", "Cd", "Te", "Te", "Te", "Te", "Te", "Te", "Zn", "Zn", "Hf", "Zn", "Zn", "Te", "Te", "Te", "Te", "Te", "Te", "Zn", "Mo", "Mo", "Mo", "Hf", "Mo", "Mo", "Mo", "Hf", "Hf", "Hf", "Hf", "Hf", "Mo", "Mo", "Mo", "Mo", "Mo", "Mo", "Hf", "Hf", "Hf", "Mo", "Mo", "Hf", "Hf", "Mo", "Mo", "Mo", "Mo", "Hf", "Mo", "Mo", "Mo", "Mo", "Mo", "Mo", "Mo", "Mo", "Mo", "Mo", "Mo", "Mo", "Hf", "Hf", "Hf", "Hf", "Hf", "Hf", "Mo", "Mo", "Mo", "Mo", "Mo", "Mo", "Mo", "Mo", "Mo", "Mo", "Mo", "Mo", "Hf", "Hf", "Hf", "Hf", "Hf", "Hf", "Mo", "Mo", "Mo", "Mo", "Mo", "Mo"], "cartesian_positions_angstrom": [[0.015, 6.135, -16.758], [0.024, 2.812, -16.753], [7.449, 13.396, -16.717], [1.525, 8.948, -16.726], [5.95, 2.224, -16.71], [3.02, 6.717, -16.719], [0.018, 11.169, -16.707], [4.486, 4.473, -16.7], [5.959, 10.59, -16.684], [2.972, 1.664, -16.685], [3.015, 11.754, -16.684], [6.002, 7.278, -16.691], [2.264, 4.474, -15.403], [6.709, 4.467, -15.404], [0.769, 0.01, -15.39], [8.204, 8.929, -15.396], [5.192, 13.398, -15.351], [3.779, 8.944, -15.356], [1.49, 7.226, -14.235], [7.477, 1.715, -14.224], [7.395, 11.667, -14.207], [1.572, 10.674, -14.205], [4.408, 2.775, -14.174], [4.556, 6.166, -14.173], [0.019, 4.469, -14.098], [1.475, 2.233, -14.013], [7.49, 6.699, -14.018], [4.483, 11.164, -13.928], [2.966, 0.012, -13.81], [6.008, 8.917, -13.81], [0.304, 13.306, -12.655], [8.664, 9.03, -12.661], [3.439, 8.749, -12.593], [6.562, 4.247, -12.591], [2.404, 4.691, -12.59], [5.529, 0.18, -12.588], [2.62, 1.798, -11.329], [6.34, 7.132, -11.326], [2.546, 11.545, -11.286], [6.419, 10.783, -11.281], [2.107, 6.87, -10.542], [6.836, 2.078, -10.531], [0.0, 11.167, -9.51], [8.609, 6.726, -9.338], [0.335, 2.205, -9.333], [4.475, 11.172, -9.265], [4.515, 6.716, -9.21], [4.426, 2.227, -9.206], [0.012, -0.098, -7.9], [8.937, 4.466, -7.87], [8.926, 9.027, -7.901], [4.475, 13.369, -7.76], [4.469, 4.474, -7.757], [4.463, 8.974, -7.761], [6.702, 0.0, -6.376], [6.702, 4.468, -6.376], [6.702, 8.936, -6.376], [2.234, 13.403, -6.376], [2.234, 4.468, -6.376], [2.234, 8.936, -6.376], [6.702, 11.169, -4.653], [6.702, 2.234, -4.653], [6.702, 6.702, -4.653], [2.234, 11.169, -4.653], [2.234, 2.234, -4.653], [2.234, 6.702, -4.653], [0.0, 11.169, -2.929], [8.936, 2.234, -2.929], [0.0, 6.702, -2.929], [4.468, 11.169, -2.929], [4.468, 2.234, -2.929], [4.468, 6.702, -2.929], [0.0, 0.0, -1.464], [8.936, 4.468, -1.464], [8.936, 8.936, -1.464], [4.468, 13.403, -1.464], [4.468, 4.468, -1.464], [4.468, 8.936, -1.464], [6.702, 0.0, 0.0], [6.702, 4.468, 0.0], [6.702, 8.936, 0.0], [2.234, 13.403, 0.0], [2.234, 4.468, 0.0], [2.234, 8.936, 0.0], [6.702, 11.169, 1.724], [6.702, 2.234, 1.724], [6.702, 6.702, 1.724], [2.234, 11.169, 1.724], [2.234, 2.234, 1.724], [2.234, 6.702, 1.724], [0.0, 11.169, 3.447], [8.936, 2.234, 3.447], [0.0, 6.702, 3.447], [4.468, 11.169, 3.447], [4.468, 2.234, 3.447], [4.468, 6.702, 3.447], [0.0, 0.0, 4.912], [8.936, 4.468, 4.912], [8.936, 8.936, 4.912], [4.468, 13.403, 4.912], [4.468, 4.468, 4.912], [4.468, 8.936, 4.912], [6.702, 0.0, 6.376], [6.702, 4.468, 6.376], [6.702, 8.936, 6.376], [2.234, 13.403, 6.376], [2.234, 4.468, 6.376], [2.234, 8.936, 6.376], [6.883, 11.152, 8.094], [6.449, 2.226, 7.974], [6.639, 6.714, 8.164], [2.457, 11.155, 8.102], [2.303, 2.222, 8.066], [2.255, 6.683, 8.24], [4.423, 2.683, 9.753], [0.204, 10.789, 9.756], [8.735, 2.284, 9.653], [8.833, 6.631, 9.901], [4.482, 7.14, 10.002], [4.694, 11.598, 9.983], [0.317, 13.253, 10.172], [5.207, 0.882, 11.526], [4.579, 9.39, 11.791], [7.946, 5.422, 12.016], [7.625, 1.836, 12.034], [2.223, 0.571, 12.12], [7.127, 8.418, 12.888], [2.299, 8.068, 12.952], [1.419, 4.05, 12.932], [5.252, 3.704, 12.991], [8.207, 12.256, 13.034], [4.333, 12.4, 13.041], [7.829, 3.651, 14.238], [0.367, 1.396, 14.301], [6.373, 5.949, 14.353], [6.334, 0.882, 14.367], [3.312, 10.301, 14.426], [1.896, 12.436, 14.405], [4.793, 8.076, 14.5], [3.325, 1.918, 14.483], [0.351, 9.82, 14.551], [0.339, 6.399, 14.555], [6.209, 10.85, 14.58], [3.398, 5.367, 14.597], [1.12, 3.601, 15.709], [4.097, 12.592, 15.727], [7.099, 8.119, 15.756], [5.612, 3.643, 15.737], [8.559, 12.606, 15.758], [2.56, 8.073, 15.803], [7.822, 1.979, 17.026], [7.812, 5.29, 17.064], [1.843, 0.825, 17.06], [6.31, 12.591, 17.049], [4.837, 1.416, 17.04], [4.864, 6.451, 17.11], [1.856, 10.907, 17.113], [0.361, 8.096, 17.102], [3.353, 3.629, 17.07], [7.8, 10.344, 17.096], [1.85, 5.841, 17.094], [4.816, 9.759, 17.145], [7.081, 8.101, 18.447], [1.118, 3.628, 18.4], [4.093, 12.578, 18.44], [2.581, 8.091, 18.469], [5.575, 3.628, 18.419], [8.537, 12.57, 18.42], [3.333, 10.333, 19.778], [6.324, 5.859, 19.759], [0.361, 1.402, 19.732], [4.833, 8.095, 19.778], [7.817, 3.631, 19.741], [1.85, 12.571, 19.76], [6.31, 10.898, 19.778], [0.358, 6.418, 19.782], [3.335, 1.955, 19.763], [0.359, 9.78, 19.789], [3.35, 5.306, 19.782], [6.324, 0.851, 19.753], [2.586, 8.094, 21.119], [5.575, 3.631, 21.095], [8.551, 12.572, 21.088], [7.059, 8.095, 21.118], [1.106, 3.629, 21.096], [4.08, 12.57, 21.102], [7.802, 10.331, 22.446], [1.847, 5.857, 22.462], [4.827, 1.399, 22.433], [0.358, 8.096, 22.462], [3.338, 3.627, 22.449], [6.32, 12.569, 22.427], [1.836, 10.891, 22.437], [4.816, 6.416, 22.435], [7.807, 1.96, 22.41], [4.825, 9.775, 22.433], [7.816, 5.311, 22.432], [1.856, 0.847, 22.426], [7.052, 8.089, 23.778], [1.11, 3.631, 23.788], [4.064, 12.563, 23.76], [2.582, 8.094, 23.796], [5.575, 3.634, 23.768], [8.563, 12.572, 23.758]]}, "structure_relaxed_in_r2scan": {"lattice_angstrom": [[8.936, 0.0, 0.0], [0.0, 13.403, 0.0], [-2.639, -5.306, 41.9]], "species": ["Hf", "Hf", "Mo", "Mo", "Mo", "Mo", "Mo", "Mo", "Hf", "Hf", "Hf", "Hf", "Mo", "Mo", "Mo", "Mo", "Mo", "Mo", "Hf", "Hf", "Hf", "Hf", "Hf", "Hf", "Mo", "Mo", "Mo", "Mo", "Mo", "Mo", "Te", "Te", "Te", "Te", "Te", "Te", "Cd", "Cd", "Cd", "Cd", "Cd", "Cd", "Te", "Te", "Te", "Te", "Te", "Te", "Zn", "Zn", "Zn", "Zn", "Zn", "Zn", "Te", "Te", "Te", "Te", "Te", "Te", "Cd", "Cd", "Cd", "Cd", "Cd", "Cd", "Te", "Te", "Te", "Te", "Te", "Te", "Zn", "Zn", "Zn", "Zn", "Zn", "Zn", "Te", "Te", "Te", "Te", "Te", "Te", "Cd", "Cd", "Cd", "Cd", "Cd", "Cd", "Te", "Te", "Te", "Te", "Te", "Te", "Zn", "Zn", "Zn", "Zn", "Zn", "Zn", "Te", "Te", "Te", "Te", "Te", "Te", "Cd", "Cd", "Cd", "Cd", "Cd", "Cd", "Te", "Te", "Te", "Te", "Te", "Te", "Zn", "Zn", "Hf", "Zn", "Zn", "Te", "Te", "Te", "Te", "Te", "Te", "Zn", "Mo", "Mo", "Mo", "Hf", "Mo", "Mo", "Mo", "Hf", "Hf", "Hf", "Hf", "Hf", "Mo", "Mo", "Mo", "Mo", "Mo", "Mo", "Hf", "Hf", "Hf", "Mo", "Mo", "Hf", "Hf", "Mo", "Mo", "Mo", "Mo", "Hf", "Mo", "Mo", "Mo", "Mo", "Mo", "Mo", "Mo", "Mo", "Mo", "Mo", "Mo", "Mo", "Hf", "Hf", "Hf", "Hf", "Hf", "Hf", "Mo", "Mo", "Mo", "Mo", "Mo", "Mo", "Mo", "Mo", "Mo", "Mo", "Mo", "Mo", "Hf", "Hf", "Hf", "Hf", "Hf", "Hf", "Mo", "Mo", "Mo", "Mo", "Mo", "Mo"], "cartesian_positions_angstrom": [[0.017, 6.113, -16.77], [0.016, 2.832, -16.762], [7.449, 13.393, -16.726], [1.52, 8.948, -16.738], [5.964, 2.218, -16.725], [3.004, 6.722, -16.732], [0.02, 11.17, -16.723], [4.485, 4.471, -16.729], [5.959, 10.575, -16.695], [2.971, 1.646, -16.708], [3.013, 11.763, -16.695], [5.997, 7.294, -16.712], [2.258, 4.443, -15.439], [6.711, 4.498, -15.436], [0.776, 0.019, -15.406], [8.194, 8.921, -15.411], [5.186, 13.369, -15.365], [3.784, 8.971, -15.369], [1.485, 7.198, -14.248], [7.482, 1.745, -14.237], [7.386, 11.65, -14.199], [1.584, 10.687, -14.201], [4.414, 2.741, -14.173], [4.553, 6.197, -14.177], [0.014, 4.472, -14.15], [1.502, 2.249, -14.04], [7.466, 6.69, -14.041], [4.484, 11.168, -13.912], [2.96, 0.002, -13.83], [6.009, 8.931, -13.826], [0.274, 13.327, -12.645], [8.693, 9.017, -12.649], [3.432, 8.746, -12.58], [6.545, 4.226, -12.606], [2.42, 4.713, -12.608], [5.532, 0.185, -12.575], [2.673, 1.782, -11.387], [6.287, 7.155, -11.383], [2.564, 11.567, -11.321], [6.392, 10.763, -11.318], [2.048, 6.85, -10.578], [6.89, 2.091, -10.57], [0.005, 11.168, -9.513], [8.574, 6.731, -9.315], [0.369, 2.202, -9.316], [4.474, 11.17, -9.255], [4.48, 6.714, -9.224], [4.459, 2.225, -9.219], [0.008, -0.104, -7.907], [8.936, 4.464, -7.878], [8.927, 9.037, -7.907], [4.476, 13.376, -7.769], [4.468, 4.472, -7.772], [4.46, 8.963, -7.771], [6.702, 0.0, -6.376], [6.702, 4.468, -6.376], [6.702, 8.936, -6.376], [2.234, 13.403, -6.376], [2.234, 4.468, -6.376], [2.234, 8.936, -6.376], [6.702, 11.169, -4.653], [6.702, 2.234, -4.653], [6.702, 6.702, -4.653], [2.234, 11.169, -4.653], [2.234, 2.234, -4.653], [2.234, 6.702, -4.653], [0.0, 11.169, -2.929], [8.936, 2.234, -2.929], [0.0, 6.702, -2.929], [4.468, 11.169, -2.929], [4.468, 2.234, -2.929], [4.468, 6.702, -2.929], [0.0, 0.0, -1.464], [8.936, 4.468, -1.464], [8.936, 8.936, -1.464], [4.468, 13.403, -1.464], [4.468, 4.468, -1.464], [4.468, 8.936, -1.464], [6.702, 0.0, 0.0], [6.702, 4.468, 0.0], [6.702, 8.936, 0.0], [2.234, 13.403, 0.0], [2.234, 4.468, 0.0], [2.234, 8.936, 0.0], [6.702, 11.169, 1.724], [6.702, 2.234, 1.724], [6.702, 6.702, 1.724], [2.234, 11.169, 1.724], [2.234, 2.234, 1.724], [2.234, 6.702, 1.724], [0.0, 11.169, 3.447], [8.936, 2.234, 3.447], [0.0, 6.702, 3.447], [4.468, 11.169, 3.447], [4.468, 2.234, 3.447], [4.468, 6.702, 3.447], [0.0, 0.0, 4.912], [8.936, 4.468, 4.912], [8.936, 8.936, 4.912], [4.468, 13.403, 4.912], [4.468, 4.468, 4.912], [4.468, 8.936, 4.912], [6.702, 0.0, 6.376], [6.702, 4.468, 6.376], [6.702, 8.936, 6.376], [2.234, 13.403, 6.376], [2.234, 4.468, 6.376], [2.234, 8.936, 6.376], [6.872, 11.149, 8.106], [6.444, 2.224, 7.98], [6.631, 6.715, 8.174], [2.476, 11.153, 8.106], [2.296, 2.218, 8.063], [2.253, 6.679, 8.242], [4.411, 2.673, 9.741], [0.211, 10.76, 9.726], [8.728, 2.26, 9.625], [8.832, 6.592, 9.888], [4.47, 7.107, 9.964], [4.686, 11.556, 10.008], [0.321, 13.224, 10.137], [5.23, 0.906, 11.544], [4.539, 9.319, 11.809], [7.959, 5.461, 12.05], [7.741, 1.906, 12.074], [2.15, 0.62, 12.153], [7.113, 8.43, 12.872], [2.234, 8.087, 12.933], [1.455, 4.151, 12.893], [5.258, 3.688, 12.984], [8.122, 12.194, 12.998], [4.341, 12.36, 12.986], [7.857, 3.631, 14.248], [0.334, 1.407, 14.32], [6.42, 5.919, 14.339], [6.343, 0.894, 14.359], [3.326, 10.306, 14.406], [1.863, 12.474, 14.412], [4.791, 8.091, 14.492], [3.314, 1.943, 14.491], [0.356, 9.816, 14.55], [0.364, 6.4, 14.545], [6.189, 10.818, 14.591], [3.438, 5.409, 14.59], [1.13, 3.584, 15.703], [4.083, 12.607, 15.71], [7.093, 8.103, 15.769], [5.614, 3.672, 15.748], [8.573, 12.604, 15.745], [2.589, 8.104, 15.821], [7.814, 1.989, 17.004], [7.811, 5.278, 17.05], [1.852, 0.811, 17.053], [6.306, 12.598, 17.068], [4.84, 1.417, 17.042], [4.862, 6.46, 17.113], [1.845, 10.929, 17.102], [0.355, 8.106, 17.096], [3.354, 3.636, 17.072], [7.799, 10.362, 17.098], [1.862, 5.852, 17.082], [4.812, 9.761, 17.137], [7.07, 8.1, 18.471], [1.106, 3.621, 18.424], [4.097, 12.58, 18.441], [2.581, 8.1, 18.482], [5.575, 3.63, 18.438], [8.542, 12.586, 18.45], [3.336, 10.342, 19.806], [6.316, 5.861, 19.796], [0.363, 1.406, 19.778], [4.827, 8.105, 19.816], [7.807, 3.633, 19.766], [1.851, 12.576, 19.781], [6.308, 10.908, 19.781], [0.35, 6.423, 19.776], [3.334, 1.961, 19.762], [0.355, 9.773, 19.784], [3.34, 5.3, 19.78], [6.32, 0.845, 19.752], [2.582, 8.086, 21.138], [5.572, 3.631, 21.116], [8.553, 12.574, 21.12], [7.052, 8.098, 21.138], [1.103, 3.634, 21.116], [4.075, 12.575, 21.121], [7.801, 10.334, 22.458], [1.845, 5.859, 22.473], [4.827, 1.406, 22.447], [0.355, 8.101, 22.476], [3.335, 3.628, 22.468], [6.31, 12.573, 22.442], [1.838, 10.892, 22.489], [4.815, 6.419, 22.494], [7.807, 1.969, 22.461], [4.819, 9.767, 22.479], [7.811, 5.307, 22.481], [1.851, 0.844, 22.476], [7.047, 8.098, 23.81], [1.103, 3.643, 23.819], [4.066, 12.572, 23.79], [2.588, 8.085, 23.825], [5.583, 3.631, 23.802], [8.555, 12.569, 23.787]]}}], "notes_on_the_results": {"notes": ["in cells 1 and 2 the two interfaces together are rich in the semiconductor's anions, as the search could choose among a face's endings and add atoms; a real contact with fewer to draw on could have another barrier", "the search could add or remove atoms at the chemical potentials given, as if from a reservoir, and the interface energy includes what that gained; had the two crystals been their only source, with pure elements left over or the alloy's proportions shifted, the same cells would give 1.11 J/m², or less if those elements reacted in turn", "along (001) this ordered alloy is a stack of pure planes, and the search tried only three of each face's four endings, so which parent compound's layer meets the contact, and a surplus of up to a plane, may come from that limit or from only a slight preference"]}, "run_times": ["structure search with the learned potential PET-MAD, 3 runs (163 to 207 atoms): 989 to 1,321 s each on 16 vCPUs (AMD EPYC).", "r²SCAN relaxation in our DFT code, 2 runs (204 to 207 atoms): 338 to 531 s each on 60 vCPUs (AMD EPYC, Intel Xeon).", "r²SCAN single point in our DFT code (207 atoms): 2,931 s on 60 vCPUs (Intel Xeon).", "r²SCAN single point in our DFT code (204 atoms): 355 s on 60 vCPUs (AMD EPYC)."]}